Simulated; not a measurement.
{"formula": "MgWO4", "space_group": "P2/c", "property": "the optical frequencies, with the atoms that move in each", "method": {"name": "lattice dynamics at Γ, starting from the crystal as relaxed in HSE06+D3", "program": "our DFT code", "run_in": "HSE06+D3", "as_run": ["Our DFT code calculated the vibrations at Γ by perturbation theory in HSE06+D3, for the relaxed crystal. The force constants come from a coarser k-mesh than usual, and are corrected by the change that r²SCAN shows between the two."], "in_general": "The harmonic frequencies at the zone centre of the primitive cell are calculated in the ground state's own method and magnetic order, for a metal or an insulator. They leave out the longitudinal shift, anharmonicity and the rest of the zone, so they can't show that a crystal is stable. Against 15 or more crystals' measurements, r²SCAN's and HSE06's highest frequency was typically 2 or 3% off, more if soft. Our DFT code gives the force constants, or VASP the forces on displaced atoms, from which our own scripts take them. The scripts impose the crystal's symmetry and the acoustic sum rule, and find the modes."}, "notes": ["Our DFT code calculated the vibrations at Γ by perturbation theory in HSE06+D3, for the relaxed crystal. The force constants come from a coarser k-mesh than usual, and are corrected by the change that r²SCAN shows between the two."], "structure": {"cell": {"a": 4.649, "b": 5.632, "c": 4.887, "beta": 90.54}, "sites": [["Mg", "2e", 0, 0.1716, 0.25], ["W", "2f", 0.5, 0.6826, 0.25], ["O", "4g", 0.2431, 0.1221, 0.5994], ["O", "4g", 0.2833, 0.3933, 0.0635]], "relaxed_in": "HSE06+D3", "starting_structure": "a measured one from the Crystallography Open Database"}, "values": {"lowest_optical_vibration_at_Γ_in_cm⁻¹": 103, "highest_vibration_at_Γ_without_the_longitudinal_shift_in_cm⁻¹": 956}, "notes_on_the_results": {"notes": ["Optical vibrations at Γ in cm⁻¹, each with the element that has the largest share of its kinetic energy: 103 (90% W), 158 (79% W), 191 (50% W), 199 (72% O), 222 (55% O), 250 (75% O), 275 (80% Mg), 276 (83% Mg), 278 (85% O), 294 (48% Mg), 306 (67% O), 314 (72% Mg), 325 (95% O), 345 (93% O), 356 (90% O), 366 (68% Mg), 368 (94% O), 375 (64% Mg), 409 (71% O), 437 (96% O), 460 (97% O), 487 (94% O), 529 (96% O), 532 (97% O), 571 (98% O), 585 (89% O), 699 (97% O), 700 (96% O), 737 (97% O), 806 (89% O), 835 (91% O), 909 (99% O), 956 (96% O). In a polar crystal these are the transverse frequencies.", "Each element's frequency in cm⁻¹, if one of its atoms moved in every primitive cell, all in step, with the other atoms held, as a root mean square over sites and directions: Mg 314, W 266 and O 545. The root mean square of all the frequencies at Γ, with the three acoustic ones as zero, is 475 cm⁻¹."]}, "run_times": {"this_calculation": ["Our DFT code, HSE06+D3 DFPT Γ-point phonons with their ground state (12 atoms, 36 k-points): 5.5 min on 16 vCPUs (Intel Xeon).", "Our DFT code, r²SCAN DFPT Γ-point phonons with their ground state, 2 runs (12 atoms): 55 s (36 k-points) and 63 s (72 k-points) on 16 vCPUs (AMD EPYC).", "Together these used 2.0 vCPU-hours."]}}